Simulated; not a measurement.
{"formula": "Nb10Si7", "space_group": "P-31m", "property": "surface energy and work function", "of": {"face": "(0 0 0 1)", "termination": "half a plane of Nb2Si, with 3 Si at 1.32 Å beneath it as cut"}, "method": {"name": "r²SCAN on a slab", "program": "dft", "known_error": "In our r²SCAN tests, work functions were 0.2 eV too low on average and up to 0.7 (37 faces of 16 crystals), and five elements' mean surface energies within 21% of measurement; compounds' are untested."}, "notes": ["The surface stress is rough: in our test on one face of a metal, it went from 0.8 to 1.9 N/m with the mesh and the thickness.", "The cut leaves half of one plane on each side, and a face that ends in a whole plane can have very different values.", "The cut breaks 29.4 Nb–Si (2.46 to 2.91 Å) and 27.4 Nb–Nb (2.66 to 3.47 Å) bonds per nm², for the two new faces together.", "The slab is bare and stoichiometric. A learned potential (PET-OMat) chose its cut and starting positions, from which r²SCAN relaxed it. A reconstruction may have been missed, and no other thickness was tried."], "values": {"surface_energy_J_per_m2": 2.17, "work_function_eV": 3.74, "tensile_surface_stress_averaged_over_directions_N_per_m": 3.1, "outer_atoms_move_out_from_slab_middle_A": {"Nb": -0.16, "Si": 0.15}}, "structure": {"cell": {"a": 7.682, "c": 5.315}, "sites": [["Nb", "2c", "1/3", "2/3", 0], ["Nb", "2d", "1/3", "2/3", 0.5], ["Nb", "6k", 0.2616, 0, 0.2664], ["Si", "1a", 0, 0, 0], ["Si", "6k", 0.3929, 0, 0.7518]], "relaxed_in": "r²SCAN", "starting_structure": "a guess, made by putting other elements into another crystal's structure, and relaxing or resizing it with learned potentials", "slab": {"atoms": 68, "thickness_A": 10.6, "surface_cell": {"a": 7.68, "b": 13.3, "gamma": 90.0}}}, "ground_state": {"method": "r²SCAN", "program": "dft", "energy_above_hull_meV_per_atom": 47, "magnetic_order": "none"}, "notes_on_the_results": {"notes": ["Another cut of this face gives 2.23 J/m², as the mean of its two sides.", "Another cut of this face gives 2.22 J/m²."]}, "run_times": {"this_property": ["The learned potential PET-OMat, first guess at the structure, which DFT may not use (17 atoms): 7 s on 4 vCPUs (Intel Xeon).", "The learned potential PET-OMat, screening and relaxations of candidate slabs, 3 runs (at most 112 atoms): from 80 s (1 face) to 3.0 min (13 faces) on 16 vCPUs, summing to 6.0 min.", "r²SCAN relaxation in a fixed cell, 5 runs (cell with vacuum): from 23 s (34 atoms, 25 k-points, 6 steps) to 55 s (68 atoms, 15 k-points, 7 steps) on 16 vCPUs, summing to 3.3 min.", "r²SCAN single point, 9 runs: from 15 s (34 atoms, 64 k-points, cell with vacuum) to 71 s (34 atoms, 520 k-points) on 16 vCPUs, summing to 6.2 min.", "Together these used 4.1 vCPU-hours.", "These runs were for 5 cuts of its faces together."]}}